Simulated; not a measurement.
{"formula": "K4Na2BiAs", "space_group": "P-6m2", "property": "spin–orbit splittings at the band edges", "method": {"name": "r²SCAN with spin–orbit coupling", "program": "dft", "known_error": "In our tests on 11 semiconductors with no atom heavier than tellurium, r²SCAN's split-off energies were typically 5% under the measured ones (in Carrier and Wei, arXiv:cond-mat/0403409), while its gaps are usually too narrow, and its spin splittings have had only one test against measurement (Sakano et al., arXiv:1205.3005)."}, "notes": ["The bands, and so the gap, were made self-consistent with spin–orbit coupling, with no atom moved.", "The remaining notes are on the crystal's structure and ground state.", "Without spin–orbit coupling, the gap in r²SCAN+rVV10 of a compound of Pb, Bi or Po can be far wider than the real one, as it is in PbTe and Bi₂Te₃.", "With spin–orbit coupling a gap in r²SCAN+rVV10 is usually too narrow, so it needn't be nearer the real one than the gap without."], "values": {"r²SCAN_gap_without_the_coupling_eV": 0.42, "r²SCAN_gap_with_the_coupling_eV": 0.0}, "structure": {"cell": {"a": 5.498, "c": 10.743}, "sites": [["K", "2g", 0, 0, 0.3433], ["K", "2h", "1/3", "2/3", 0.1743], ["Na", "1e", "2/3", "1/3", 0], ["Na", "1f", "2/3", "1/3", 0.5], ["Bi", "1a", 0, 0, 0], ["As", "1d", "1/3", "2/3", 0.5]], "relaxed_in": "r²SCAN+rVV10", "starting_structure": "a calculated one from the Open Quantum Materials Database"}, "ground_state": {"method": "r²SCAN+rVV10", "program": "dft", "energy_above_hull_meV_per_atom": 13, "magnetic_order": "none"}, "notes_on_the_results": {"notes": ["With the coupling any gap is under 0.05 eV in this functional, so there are no band edges to tell of."]}, "run_times": {"this_property": ["r²SCAN single point, 2 runs (8 atoms): 8 s (75 k-points) and 16 s (196 k-points) on 4 vCPUs.", "r²SCAN single point with band energies, 2 runs (8 atoms, 108 k-points): 13 s (bands at 3 k-points) and 22 s (bands at 60 k-points) on 4 vCPUs (Intel Xeon).", "r²SCAN+SOC single point with band energies (8 atoms, 75 k-points, with a search for the band edges over many further k-points): 32 s on 16 vCPUs (Intel Xeon).", "Together these used 12 vCPU-minutes."]}}